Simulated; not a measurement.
{"formula": "La3YS6", "space_group": "R-3", "property": "Seebeck coefficient against doping and temperature", "of": {"carriers": "holes"}, "method": {"name": "Boltzmann equation at a constant relaxation time, on r²SCAN's bands with spin–orbit coupling and without rVV10", "program": "The DFT code and BoltzTraP2 26.3.1", "known_error": "In our only tests with gaps over 1 eV in r²SCAN, on three oxides and TiCoSb, whose gaps reach 2.2 eV, it fell short of all 14 measured coefficients, typically by a third. Our checks add no k-points between the lines that a note describes, so a value can occasionally be off by several times what they show, above all where many bands cross near an edge, as in a supercell."}, "notes": ["Each mass is that of one parabolic band with as many holes and the same conductivity or Seebeck coefficient.", "The values without an axis are for grains of all orientations side by side.", "While one sign of carrier conducts, the coefficient depends on how the relaxation time changes with energy, and not on its length. The second set of values has scattering in proportion to the density of states, which in doped crystals missed measurements by more, nearly always falling short, and sometimes had the wrong sign.", "Doping only moves the Fermi level in the static crystal's bands, which is crude at 10²¹ per cm³. Phonon drag and polarons are left out, and whether the crystal can be so doped or so heated isn't calculated.", "The remaining notes are on the crystal's structure and ground state.", "The gap in r²SCAN+rVV10 is typically 20 to 30% too narrow, by our tests."], "caution": "Some of these results are doubtful; see the notes after them.", "values": {"net_doping_per_cm3": [1e+18, 1e+19, 1e+20, 1e+21], "seebeck_coefficient_microvolt_per_K": {"300 K": [613, 417, 240, 104], "600 K": [742, 543, 348, 166], "900 K": [795, 596, 399, 207]}, "seebeck_coefficient_with_scattering_by_density_of_states_microvolt_per_K": {"300 K": [490, 294, 115, 11], "600 K": [634, 436, 242, 81], "900 K": [711, 513, 316, 137]}, "seebeck_coefficient_by_axis_microvolt_per_K": {"a": {"300 K": [611, 415, 237, 97], "600 K": [733, 535, 339, 156], "900 K": [783, 585, 387, 194]}, "c": {"300 K": [628, 432, 258, 140], "600 K": [785, 586, 391, 211], "900 K": [840, 642, 444, 251]}}, "conductivity_over_relaxation_time_1e18_per_ohm_m_s": {"300 K": [0.012, 0.12, 1.1, 7.0], "600 K": [0.0063, 0.063, 0.61, 5.0], "900 K": [0.0044, 0.044, 0.44, 3.9]}, "conductivity_over_relaxation_time_by_axis_1e18_per_ohm_m_s": {"a": {"300 K": [0.015, 0.15, 1.4, 8.9], "600 K": [0.0079, 0.078, 0.76, 6.0], "900 K": [0.0053, 0.053, 0.52, 4.5]}, "c": {"300 K": [0.0045, 0.045, 0.41, 3.1], "600 K": [0.0031, 0.031, 0.3, 2.8], "900 K": [0.0027, 0.027, 0.27, 2.6]}}, "fermi_level_below_the_valence_band_top_eV": {"300 K": [-0.11, -0.05, 0.01, 0.1], "600 K": [-0.32, -0.2, -0.08, 0.06], "900 K": [-0.54, -0.37, -0.19, 0.01]}, "conductivity_mass_in_electron_masses": {"300 K": [2.4, 2.4, 2.7, 4.0], "600 K": [4.5, 4.5, 4.6, 5.7], "900 K": [6.4, 6.4, 6.5, 7.3]}, "seebeck_mass_in_electron_masses": {"300 K": [2.5, 2.6, 2.9, 3.8], "600 K": [3.4, 3.4, 3.5, 3.5], "900 K": [3.4, 3.4, 3.4, 3.4]}, "highest_power_factor_over_relaxation_time_1e10_W_per_m_K2_s": {"300 K": 8.5, "600 K": 14, "900 K": 17}, "doping_at_that_power_factor_per_cm3": {"300 K": 5e+20, "600 K": 9e+20, "900 K": 1e+21}, "seebeck_coefficient_at_that_power_factor_microvolt_per_K": {"300 K": 140, "600 K": 177, "900 K": 207}, "gap_of_these_bands_eV": 3.08}, "structure": {"cell": {"a": 11.959, "c": 13.935}, "sites": [["La", "18f", 0.0475, 0.2698, 0.2012], ["Y", "3a", 0, 0, 0], ["Y", "3b", 0, 0, 0.5], ["S", "18f", 0.0242, 0.2083, 0.4003], ["S", "18f", 0.0308, 0.1909, 0.8807]], "relaxed_in": "r²SCAN+rVV10", "starting_structure": "a calculated one from the Alexandria database"}, "ground_state": {"method": "r²SCAN+rVV10", "program": "dft", "energy_above_hull_meV_per_atom": 64, "magnetic_order": "none"}, "notes_on_the_results": {"notes": ["The bands have a gap of 3.08 eV, against a gap of 3.11 eV without spin–orbit coupling. r²SCAN puts empty f bands too low and filled ones too high, so these results would be unreliable if the narrow f bands of La lay near a band edge, which this calculation doesn't tell.", "Within 0.3 eV of their top, the valence bands have maxima at Γ (one valley), at Γ (one valley, 0.06 eV lower), at Γ (one valley, 0.15 eV lower) and at a point near k = (0.81, −0.65, 0.08) (2 valleys, 0.25 eV lower). Here k is in the reciprocal axes of the conventional cell. Valleys with a barrier of under 15 meV between them count as one. Where two bands cross, the interpolation can make the crossing look like a valley.", "The sums count the calculated bands' states within 1.2 eV of the band edges, with BoltzTraP2's limit on the Fermi function's argument (fd._FD_XMAX) set to 60. For the second set, our script finds the mean squared velocity at each energy in bins of 0.005 meV, on up to eight randomly shifted k-meshes.", "BoltzTraP2 interpolated the bands from 1,116 k-points that symmetry leaves distinct, and misses further points near the edges by about 1 meV. The crystal's lattice planes lie up to 8.3 Å apart, so each k-point near a band edge was put on a line of 16 across the zone, at right angles to those planes. As a check, the sums were repeated with lines of half as many, with other random shifts. That changes the given tables of Seebeck coefficients and conductivities by 2% or less, with a coefficient's size taken as at least 86 μV/K and at most 500.", "The highest power factor is sought among the dopings of 10¹⁷ to 10²¹ per cm³ that give the coefficient the carriers' own sign, and leave the Fermi level within 0.5 eV of the gap. At 900 K it is still rising at one of those limits."]}, "run_times": {"this_property": ["r²SCAN single point (20 atoms, 3×3×3 k-mesh): 15 s on 4 vCPUs (AMD EPYC).", "r²SCAN single point (20 atoms, 81 k-points): 8 s on 16 vCPUs (AMD EPYC).", "r²SCAN single point with band energies (20 atoms, 3×3×3 k-mesh, bands at 34 k-points): 17 s on 16 vCPUs (AMD EPYC).", "r²SCAN single point with band energies (20 atoms, 3×3×3 k-mesh, bands at 4 k-points): 13 s on 4 vCPUs (AMD EPYC).", "r²SCAN+SOC single point with band energies, 3 runs (20 atoms, 3×3×3 k-mesh): from 11 s (bands at 3 k-points) to 46 s (bands at 83 k-points) on 16 vCPUs (AMD EPYC), summing to 71 s.", "r²SCAN+SOC single point with band energies, 6 runs (20 atoms, 3×3×3 k-mesh): from 3.6 min to 7.0 min (both of those: bands at 175 k-points) on 16 vCPUs (Intel Xeon), summing to 32 min.", "BoltzTraP2, band interpolation and Boltzmann transport, 2 runs (20 atoms, 36 bands): 24 s (540 irreducible k-points) and 27 s (1,116 irreducible k-points) on 4 vCPUs (AMD EPYC).", "BoltzTraP2, band interpolation and search for valleys (20 atoms, 36 bands, 73 irreducible k-points): 3 s on 4 vCPUs (AMD EPYC).", "Together these used 9.0 vCPU-hours."]}}